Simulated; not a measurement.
{"formula": "InP", "space_group": "P6_3mc", "property": "point defect", "of": {"defect": "Zr on In's site"}, "method": {"name": "r²SCAN+rVV10 supercell at one k-point, searched from several starting structures in PBEsol, corrected for its size, and set against HSE06's band edges", "program": "VASP 6.6.1, with our DFT code for the band edges and the permittivity, and pydefect 0.10.1 for the correction", "known_error": "Twenty donors' levels were 0.15 eV from measured ones on average, but the seven deeper than 0.1 eV were 0.4 off and the worst 1.4; formation energies were 0.5 eV off for Schottky and Frenkel pairs, nearly all in halides, and a like calculation of neutral oxygen vacancies was 0.8 eV off."}, "notes": ["Charges from +1 to −1 were calculated, in a supercell of 48 atoms whose images lie 10.8 Å apart. There, at one mean-value k-point, away from Γ, VASP relaxed eight defect structures with PBEsol, and then, with r²SCAN+rVV10, the best at each charge that the defect held. A relaxation stops, often at its first step in the second functional, once it is predicted to gain under 4 meV more in the first or 8 meV in the second, and that gain is counted. One that runs out of steps may have up to 50 meV left. The size correction (after Kumagai and Oba) uses a static permittivity of 11.8 to 12.5 by axis.", "Where Zr has a partly filled d or f shell, its levels are less sure, since r²SCAN misplaces such a shell.", "Only the nearest neighbours are listed, so longer bonds may be left out.", "The remaining notes are on the crystal's structure and ground state.", "The gap in r²SCAN+rVV10 is typically 20 to 30% too narrow, by our tests."], "caution": "Some of these results are doubtful; see the notes after them.", "values": {"host_band_gap_eV": 1.48, "stable_charges": [1, 0], "further_charges_may_be_stable": true, "transition_levels": [{"charges": "+1/0", "above_valence_band_eV": 1.35, "below_conduction_band_eV": 0.13, "kind": "electron localised at the defect"}], "formation_energy_with_fermi_level_at_valence_band_top_eV": {"+1": 1.07, "0": 2.43, "-1": 4.36}, "formation_energy_with_fermi_level_in_mid_gap_eV": 1.81, "growth_for_these_energies": {"favours_the_defect": "most", "chemical_potentials_from_elements_at_0_K_eV": {"Zr": -2.95, "In": -0.5}, "in_equilibrium_with": ["solid ZrP from the Materials Project"]}, "unpaired_electrons": {"+1": 0, "0": 1}}, "structure": {"cell": {"a": 4.155, "c": 6.82}, "sites": [["In", "2b", "1/3", "2/3", 0], ["P", "2b", "1/3", "2/3", 0.3745]], "relaxed_in": "r²SCAN+rVV10", "starting_structure": "a calculated one from the Open Quantum Materials Database"}, "ground_state": {"method": "r²SCAN+rVV10", "program": "our DFT code", "energy_above_hull_meV_per_atom": 0, "magnetic_order": "none"}, "notes_on_the_results": {"notes": ["Aligned by the mean electrostatic potential, HSE06's valence-band top lies 0.22 eV below r²SCAN+rVV10's, and its conduction-band bottom 0.12 eV above r²SCAN+rVV10's, whose gap is 1.13 eV with the supercell's settings. Unless it is said below, a deep level stays put while those edges move, so its depth changes by that edge's shift.", "At the level (+1/0) the electron is localised on a single Zr (one with 4 P neighbours). Its energy is taken from the orbital that it fills, in the distorted cell with that orbital empty, since r²SCAN would spread it out, and moves with the conduction-band bottom from r²SCAN to HSE06. It isn't known whether the defect can turn negative, since no starting structure put a second electron into the first one's distortion.", "At a charge of +1, it has 4 P at 2.54 Å, where In had 4 P at 2.55 Å. At a charge of 0 the defect has the localised electron. 68% of its orbital is on one Zr. The Zr's 4 bonds to P, of 2.54 Å, change by between −0.01 and +0.02 Å.", "These further numbers aren't settled. The distortion that traps the electron costs 0.10 eV, so that its light would peak at 1.25 eV.", "Another form of this crystal is 5 meV per atom lower, so this one may be unstable to a distortion that this supercell can't hold."]}, "run_times": {"this_property": ["Our DFT code, r²SCAN single point, 2 runs (4 atoms): 5 s (144 k-points) and 6 s (486 k-points) on 4 vCPUs (AMD EPYC).", "Our DFT code, r²SCAN single point with band energies, 3 runs (4 atoms): from 6 s (245 k-points, bands at 4 k-points) to 9 s (144 k-points, bands at 3 k-points) on 4 vCPUs, summing to 23 s.", "Our DFT code, HSE06 single point (4 atoms, 196 k-points): 13 s on 16 vCPUs (AMD EPYC).", "Our DFT code, r²SCAN DFPT Γ-point phonons, permittivity and Born charges with their ground state (4 atoms, 320 k-points, 847-point k-mesh for the density and further k-points of its own for the field's response): 73 s on 4 vCPUs (AMD EPYC).", "pydefect, finite-size charge corrections, 14 runs: 2 to 3 s each on 4 vCPUs (AMD EPYC), summing to 36 s.", "Its runs, timed or not, include those on the perfect crystal, and any on an element, but not those behind its hull of competing phases."]}}